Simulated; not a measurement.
{"material": "amorphous SiO₂/largely crystalline HfO₂ with an oxide layer of 50% Li and 50% P", "family": "dipole layers between amorphous silica and largely crystalline hafnia", "design": {"dopant": "Li", "codopant": "P", "share": 50}, "added_cations_1e14_per_cm2": {"Li": 3.63, "P": 3.63}, "method": "Learned potentials made this structure. NEP89 quenched the two films, and PET-MAD relaxed them, and then, with every mass set to 25 u, melted the middle of the stack at 5000 K, held it at 3200 K for 4.5 ps, cooled it to 1400 K in 9 ps and then to 100 K, and relaxed it. r²SCAN at 500 eV (PAW, Γ point, dipole correction) then relaxed it for up to 12 steps, towards 0.12 eV/Å. Atoms tagged 0 stayed where the potentials put them, and those tagged 2 moved as one body. The undoped stacks' and crystalline oxides' values were calculated beforehand in the DFT code, with the same PAW files. A threshold shift is the vacuum step of a blank, which is the same stack with a layer of HfO₂, less this stack's. In trials with P alone, no chain of bonds joined the silica to the hafnia in 3 of 16 cells. The shift of such a cell is that of two separate faces with the oxide between them, and not of a bonded gate stack.", "check_against_measurements": "This method missed its check: for six elements, differences between mean shifts were 0.32 V off, where 0.25 was allowed and predicting no change gives 0.44. That supports a large change's direction, and not its size. The other quantities are unchecked. No measured shift was compared for Li. No measured shift was compared for P.", "limits": "There is no silicon channel, gate metal or fixed charge, and the layer was put at the interface by hand. The potentials have no explicit long-range electrostatics. PET-MAD's energies favour large dipoles more than r²SCAN's do, so it probably exaggerates differences between layers. The slab's free faces can set its gap. The melt's height is fixed by an assumed volume for each oxide, which the added thickness mostly repeats.", "note": "This is one small glass. Its step scatters from glass to glass by 0.6 to 1.2 V, depending on the layer, so only the mean of many is a prediction. A state's shares are as the DFT code divides it among the atoms, and another division would give other shares.", "zero_of_the_shifts": "The blank only adds HfO₂ to HfO₂, which should shift nothing, yet its vacuum step lies 0.26 ± 0.05 V from that of the stack with no layer, for an unknown cause. So the zero of these shifts is unsure by about that much, and those from the blank were mostly more negative than the measured ones.", "threshold_shift_of_all_cells_V": {"mean": -0.717, "standard_error": 0.1, "cells": 127, "mean_from_the_stack_with_no_layer": -0.445}, "r2SCAN": {"vacuum_step_hafnia_less_silica_eV": -0.496, "slab_gap_eV": 4.365, "highest_filled_state_shares": {"Si": 0.0, "O": 0.95, "Hf": 0.05, "Li": 0.0, "P": 0.0}, "lowest_empty_state_shares": {"Si": 0.0, "O": 0.39, "Hf": 0.61, "Li": 0.0, "P": 0.0}, "threshold_shift_V": -1.131, "largest_force_left_eV_per_angstrom": 0.228, "dopants": {"Li": {"effective_coordination_number": 3.3, "oxygen_bond_angstrom": 2.013, "share_of_its_oxygens_on_Si": 0.45, "share_of_its_oxygens_on_Hf": 0.27}, "P": {"effective_coordination_number": 3.92, "oxygen_bond_angstrom": 1.537, "share_of_its_oxygens_on_Si": 0.13, "share_of_its_oxygens_on_Hf": 0.6}}, "Si_O_Si_bridges": 44, "oxygens_on_one_Si": 8, "O_O_bonds": 0}, "structure_from_the_learned_potentials": {"cell_angstrom": [10.5, 10.5, 29.0], "elements": "Si Si O O Si O O Si O Si Si Si O O O O Si Si O O O O Si O O O O O Si O Si O O O O O Si O Si O Si O O O O O O O O O Si O Si Si Si Si O Si O O O O O Si Si O O O O O O Si O O O O O O Hf O O O O O Hf O O Hf O Hf O O Hf O O O Hf Hf O Hf Hf O O Hf O O O O Hf Hf O Hf Hf Hf O O O O Hf O O O O O O O Hf O Hf Hf O O Hf O O O O Hf Hf Hf O Hf O O O Li O O O Li O O P O O O O P O O P P Li Li", "tags": "10011110111001011101001010100101101010011100011111101000111000010011101011221221211222222111112112122221121222212121111222111111212221212121112211111111111111111111", "positions_angstrom": [[7.079, 0.774, 13.923], [10.06, 7.42, 6.362], [2.42, 7.739, 7.501], [3.822, 8.171, 9.798], [1.571, 0.009, 14.812], [0.577, 3.411, 9.511], [6.123, 5.59, 10.236], [6.4, 3.985, 6.909], [5.768, 10.366, 10.821], [2.316, 1.412, 12.037], [8.081, 2.329, 11.526], [7.18, 6.887, 6.056], [9.618, 8.591, 7.414], [3.912, 1.308, 11.926], [2.889, 2.609, 8.425], [0.603, 9.221, 9.577], [0.462, 3.473, 11.119], [7.354, 4.672, 9.698], [6.654, 5.325, 5.966], [9.769, 7.466, 11.147], [2.307, 5.9, 5.705], [6.117, 7.909, 5.325], [4.882, 5.105, 11.225], [0.992, 3.598, 6.899], [3.944, 4.304, 10.11], [8.722, 7.001, 5.496], [0.034, 9.634, 12.156], [6.251, 1.048, 8.473], [8.091, 9.01, 7.779], [5.049, 4.36, 12.579], [3.432, 8.661, 8.351], [1.803, 0.653, 10.693], [5.839, 9.207, 16.664], [0.709, 1.144, 8.346], [7.229, 3.383, 10.661], [4.889, 4.062, 7.478], [9.528, 5.907, 11.356], [2.571, 5.163, 8.179], [4.986, 8.916, 5.95], [1.83, 7.749, 11.354], [1.48, 0.043, 9.235], [1.828, 0.842, 13.447], [0.806, 8.001, 5.458], [0.138, 6.085, 7.123], [6.625, 2.439, 6.328], [1.345, 7.681, 16.294], [8.07, 1.029, 10.585], [0.453, 5.096, 11.417], [9.617, 2.818, 11.698], [8.753, 5.39, 10.054], [3.449, 7.919, 11.332], [2.778, 10.134, 8.344], [0.449, 8.582, 11.059], [1.266, 2.675, 8.234], [3.678, 4.028, 8.545], [6.469, 0.862, 6.848], [3.927, 6.41, 11.584], [4.843, 0.008, 12.138], [5.584, 0.251, 13.536], [7.447, 4.266, 8.108], [7.717, 10.283, 6.792], [4.834, 8.659, 7.557], [3.55, 8.438, 5.264], [6.914, 0.253, 9.767], [1.484, 5.181, 6.954], [7.299, 7.582, 7.542], [1.77, 2.937, 11.88], [7.721, 9.438, 9.275], [2.044, 0.739, 16.134], [5.354, 0.035, 5.923], [4.001, 9.111, 12.237], [2.321, 7.546, 5.886], [0.571, 4.363, 16.623], [7.803, 4.355, 19.978], [3.739, 4.358, 23.685], [6.184, 7.853, 23.733], [8.515, 0.841, 20.108], [6.504, 6.101, 21.921], [7.621, 0.853, 22.201], [10.319, 7.666, 19.594], [3.783, 6.098, 21.724], [7.33, 2.316, 18.304], [4.915, 7.672, 19.206], [9.038, 9.6, 21.724], [7.621, 4.352, 22.207], [8.992, 7.853, 23.681], [3.738, 0.854, 23.676], [2.372, 7.85, 22.202], [6.179, 0.848, 23.726], [8.95, 6.153, 19.472], [2.879, 6.575, 14.549], [2.49, 9.106, 14.672], [9.217, 9.515, 19.588], [7.18, 1.143, 15.467], [8.986, 0.855, 23.677], [2.547, 7.893, 20.078], [1.458, 4.098, 18.506], [10.286, 6.1, 23.31], [0.371, 2.206, 18.665], [2.372, 4.352, 22.207], [5.037, 9.598, 23.304], [6.503, 2.603, 21.918], [1.258, 9.601, 21.923], [6.626, 4.295, 18.13], [0.618, 7.562, 13.94], [6.183, 4.348, 23.736], [8.055, 9.659, 17.96], [9.031, 2.606, 21.724], [5.035, 6.099, 23.312], [2.369, 0.853, 22.205], [3.782, 2.609, 21.726], [6.551, 8.211, 18.216], [7.624, 7.85, 22.206], [1.765, 0.786, 18.122], [1.253, 6.1, 21.915], [2.87, 9.393, 17.935], [7.815, 7.952, 20.026], [2.294, 6.016, 18.211], [9.023, 2.687, 19.522], [8.99, 4.358, 23.682], [3.785, 9.598, 21.72], [1.252, 2.601, 21.915], [2.686, 0.655, 19.922], [9.526, 5.432, 15.073], [2.524, 4.39, 20.147], [0.379, 9.861, 18.467], [1.388, 7.904, 18.287], [7.268, 6.288, 18.109], [10.285, 9.6, 23.311], [3.747, 6.008, 19.669], [0.934, 7.848, 23.732], [0.928, 0.853, 23.734], [5.034, 2.601, 23.311], [8.27, 7.439, 14.29], [0.933, 4.349, 23.732], [5.173, 4.784, 19.3], [3.742, 7.852, 23.675], [3.957, 9.54, 19.654], [10.283, 2.601, 23.309], [9.578, 8.982, 13.764], [5.704, 10.203, 19.052], [6.563, 0.581, 17.305], [6.508, 9.599, 21.913], [9.032, 6.103, 21.724], [0.016, 10.136, 14.992], [3.675, 4.777, 14.134], [2.899, 2.802, 17.62], [3.592, 3.039, 15.135], [7.068, 5.19, 14.583], [3.993, 9.72, 16.243], [8.717, 5.555, 12.723], [8.069, 10.158, 13.398], [9.743, 5.081, 16.609], [5.203, 3.709, 16.848], [4.652, 1.298, 16.795], [8.604, 4.204, 17.109], [9.822, 6.353, 17.474], [1.86, 7.615, 14.848], [10.252, 4.542, 19.495], [7.374, 2.144, 12.984], [8.282, 5.931, 14.207], [4.053, 2.719, 16.516], [2.176, 5.717, 10.716], [6.247, 3.722, 13.749]]}, "structure_after_r2SCAN": {"cell_angstrom": [10.5, 10.5, 29.0], "elements": "Si Si O O Si O O Si O Si Si Si O O O O Si Si O O O O Si O O O O O Si O Si O O O O O Si O Si O Si O O O O O O O O O Si O Si Si Si Si O Si O O O O O Si Si O O O O O O Si O O O O O O Hf O O O O O Hf O O Hf O Hf O O Hf O O O Hf Hf O Hf Hf O O Hf O O O O Hf Hf O Hf Hf Hf O O O O Hf O O O O O O O Hf O Hf Hf O O Hf O O O O Hf Hf Hf O Hf O O O Li O O O Li O O P O O O O P O O P P Li Li", "tags": "10011110111001011101001010100101101010011100011111101000111000010011101011221221211222222111112112122221121222212121111222111111212221212121112211111111111111111111", "positions_angstrom": [[7.249, 0.753, 13.852], [10.06, 7.42, 6.362], [2.42, 7.739, 7.501], [3.836, 8.195, 9.79], [1.729, 0.047, 14.699], [0.588, 3.449, 9.494], [6.189, 5.646, 10.205], [6.4, 3.985, 6.909], [5.94, 10.518, 10.898], [2.389, 1.494, 12.004], [8.223, 2.348, 11.436], [7.18, 6.887, 6.056], [9.618, 8.591, 7.414], [3.97, 1.268, 11.982], [2.889, 2.609, 8.425], [0.657, 9.244, 9.665], [0.566, 3.553, 11.095], [7.414, 4.722, 9.683], [6.654, 5.325, 5.966], [9.855, 7.501, 11.226], [2.307, 5.9, 5.705], [6.117, 7.909, 5.325], [4.946, 5.107, 11.166], [0.992, 3.598, 6.899], [4.114, 4.205, 10.076], [8.722, 7.001, 5.496], [0.116, 9.643, 12.284], [6.251, 1.048, 8.473], [8.091, 9.01, 7.779], [5.216, 4.448, 12.557], [3.432, 8.661, 8.351], [1.862, 0.719, 10.681], [6.447, 9.291, 16.514], [0.709, 1.144, 8.346], [7.342, 3.435, 10.65], [4.889, 4.062, 7.478], [9.56, 5.945, 11.369], [2.571, 5.163, 8.179], [4.986, 8.916, 5.95], [1.936, 7.868, 11.534], [1.504, 0.068, 9.252], [1.785, 1.018, 13.403], [0.806, 8.001, 5.458], [0.138, 6.085, 7.123], [6.625, 2.439, 6.328], [1.952, 7.773, 16.154], [8.244, 1.103, 10.417], [0.488, 5.146, 11.503], [9.747, 2.838, 11.688], [8.815, 5.457, 10.037], [3.552, 7.916, 11.325], [2.778, 10.134, 8.344], [0.53, 8.621, 11.153], [1.266, 2.675, 8.234], [3.678, 4.028, 8.545], [6.469, 0.862, 6.848], [3.962, 6.384, 11.545], [4.971, 0.022, 12.181], [5.697, 0.281, 13.597], [7.447, 4.266, 8.108], [7.717, 10.283, 6.792], [4.834, 8.659, 7.557], [3.55, 8.438, 5.264], [7.006, 0.306, 9.747], [1.484, 5.181, 6.954], [7.299, 7.582, 7.542], [1.919, 3.043, 11.805], [7.726, 9.436, 9.272], [2.467, 0.685, 15.945], [5.354, 0.035, 5.923], [4.268, 9.054, 12.196], [2.321, 7.546, 5.886], [1.164, 4.47, 16.37], [8.459, 4.454, 19.809], [4.426, 4.456, 23.504], [6.871, 7.95, 23.551], [9.206, 0.944, 19.906], [7.191, 6.198, 21.739], [8.308, 0.95, 22.019], [10.957, 7.738, 19.346], [4.47, 6.195, 21.543], [7.897, 2.377, 18.205], [5.544, 7.764, 19.012], [9.724, 9.698, 21.542], [8.308, 4.449, 22.025], [9.678, 7.95, 23.5], [4.425, 0.951, 23.494], [3.059, 7.947, 22.021], [6.866, 0.946, 23.544], [9.578, 6.239, 19.271], [2.99, 6.607, 14.123], [2.538, 9.142, 14.242], [9.856, 9.609, 19.403], [7.544, 1.239, 15.337], [9.672, 0.952, 23.496], [3.199, 7.995, 19.903], [2.08, 4.244, 18.315], [10.972, 6.198, 23.128], [1.023, 2.328, 18.491], [3.059, 4.449, 22.025], [5.724, 9.696, 23.123], [7.19, 2.7, 21.737], [1.944, 9.699, 21.741], [7.227, 4.363, 18.024], [0.681, 7.47, 14.01], [6.87, 4.445, 23.555], [8.688, 9.756, 17.772], [9.718, 2.703, 21.543], [5.722, 6.197, 23.131], [3.056, 0.95, 22.023], [4.469, 2.706, 21.544], [7.179, 8.27, 18.029], [8.311, 7.948, 22.024], [2.401, 0.898, 17.961], [1.94, 6.198, 21.734], [3.526, 9.51, 17.762], [8.466, 8.036, 19.82], [2.945, 6.133, 18.013], [9.676, 2.796, 19.315], [9.676, 4.456, 23.501], [4.472, 9.696, 21.538], [1.939, 2.699, 21.734], [3.347, 0.758, 19.739], [9.799, 5.247, 14.934], [3.176, 4.477, 19.931], [1.032, 9.978, 18.337], [2.063, 8.041, 18.144], [7.858, 6.338, 17.908], [10.971, 9.698, 23.13], [4.39, 6.11, 19.5], [1.621, 7.946, 23.551], [1.615, 0.95, 23.552], [5.721, 2.699, 23.13], [8.477, 7.34, 14.485], [1.619, 4.446, 23.551], [5.835, 4.897, 19.223], [4.428, 7.949, 23.493], [4.606, 9.639, 19.489], [10.97, 2.699, 23.128], [9.678, 8.97, 13.891], [6.369, 10.276, 18.927], [7.193, 0.665, 17.238], [7.195, 9.697, 21.731], [9.718, 6.2, 21.542], [0.2, 10.127, 15.06], [4.127, 4.892, 14.101], [3.421, 2.89, 17.341], [4.394, 3.058, 14.944], [7.278, 5.076, 14.717], [4.66, 9.938, 16.117], [8.716, 5.596, 12.718], [8.13, 10.025, 13.37], [10.284, 5.074, 16.444], [5.768, 3.726, 16.821], [5.168, 1.306, 16.736], [9.292, 4.131, 17.146], [10.322, 6.402, 17.201], [2.065, 7.679, 14.645], [10.919, 4.674, 19.324], [7.492, 2.063, 12.854], [8.46, 5.842, 14.267], [4.675, 2.742, 16.383], [2.067, 6.005, 12.436], [6.221, 3.598, 13.818]]}, "run_times": ["melt and quench of 2 cells with the learned potential PET-MAD, 64 runs (164 atoms): 2,331 to 5,961 s each on 4 vCPUs (AMD EPYC, Intel Xeon).", "r²SCAN relaxation, 128 runs (164 atoms): 110 to 1,378 s each on 16 vCPUs (AMD EPYC, Intel Xeon).", "HSE06 single point, 4 runs (164 atoms): 411 to 694 s each on 16 vCPUs (AMD EPYC, Intel Xeon)."]}